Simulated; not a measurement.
{"series": "Core levels after a step on bare Co(0001): AlL₃ dissociates at its bond to L", "what_changes": "the ligand L", "about": "These values are gathered from the members' own records, and the series may have further members that aren't given here. A pair of members is compared in the methods that have both. The methods disagree on it if two put it in opposite orders, each by more than any stated margin, and it's otherwise too close to tell if one is within that margin. Signs are counted likewise. A percentage is null where the mean size is within the margin. Agreement between methods doesn't show that they're right.", "quantities": [{"quantity": "Al 2p3/2 binding energy from the Fermi level, in eV", "methods_and_checks": ["Plane-wave PAW DFT in VASP 6.6.1, as the difference of total energies with and without a core hole, corrected on a surface for the hole's periodic images. Each functional takes the same structure, which r²SCAN+rVV10 in our DFT code relaxed, mostly from a learned potential's proposal. Each element's binding energies are tied to one measured line, so the functionals' agreement on their size shows little, and it's their changes between members that test them. The runs have a frozen core, and on our test molecules r²SCAN's 2p shifts of Al, Si, P and S were on average 6 to 7% larger than all-electron PySCF's, by up to 0.6 eV, and some metals' were off by as large a share or more. A small shift whose initial- and final-state parts nearly cancel can be off by a larger one. A member with unlike atoms of an element gives the sort that its note names. Unless the quantity names an element, that atom can be of another element from one member to the next, as the one that binds comes first. Outside metals each face has its own zero, its vacuum level, so a change of binding energy between faces includes that of their potentials, and spectra wouldn't show it as it stands. Members can differ in their site and coverage, and their own records have the known errors."], "members": [{"member": "Cl (monomer)", "note": "2p3/2 of Al in AlCl2, bonded to 2 Cl, and to 3 Co of the surface; its own record has a doubt; its sort is unchecked against measurements", "r²SCAN": 73.52, "RPBE": 73.44, "PBEsol": 73.41}, {"member": "Me (monomer)", "note": "2p3/2 of Al in C2H6Al, bonded to 2 C, and to 3 Co of the surface; its own record has a doubt; its sort is unchecked against measurements", "r²SCAN": 72.18, "RPBE": 72.23, "PBEsol": 72.23}], "agreement": {"margin": 0.1, "all methods": {"on_each_member's_sign": {"agree": 2, "disagree": 0}, "on_each_pair's_order": {"agree": 1, "disagree": 0}}, "RPBE against r²SCAN": {"on_each_member's_sign": {"agree": 2, "disagree": 0}, "on_each_pair's_order": {"agree": 1, "disagree": 0}, "mean_difference": -0.015, "mean_absolute_difference_as_percent_of_the_mean_size": 0.1, "mean_absolute_difference_in_changes_between_members_as_percent_of_their_mean_size": 9.7}, "PBEsol against r²SCAN": {"on_each_member's_sign": {"agree": 2, "disagree": 0}, "on_each_pair's_order": {"agree": 1, "disagree": 0}, "mean_difference": -0.03, "mean_absolute_difference_as_percent_of_the_mean_size": 0.1, "mean_absolute_difference_in_changes_between_members_as_percent_of_their_mean_size": 11.9}}}, {"quantity": "shift from the substrate's own line, of a surface atom that the species has changed, in eV", "methods_and_checks": ["Plane-wave PAW DFT in VASP 6.6.1, as the difference of total energies with and without a core hole, corrected on a surface for the hole's periodic images. Each functional takes the same structure, which r²SCAN+rVV10 in our DFT code relaxed, mostly from a learned potential's proposal. Each element's binding energies are tied to one measured line, so the functionals' agreement on their size shows little, and it's their changes between members that test them. The runs have a frozen core, and on our test molecules r²SCAN's 2p shifts of Al, Si, P and S were on average 6 to 7% larger than all-electron PySCF's, by up to 0.6 eV, and some metals' were off by as large a share or more. A small shift whose initial- and final-state parts nearly cancel can be off by a larger one. A member with unlike atoms of an element gives the sort that its note names. Unless the quantity names an element, that atom can be of another element from one member to the next, as the one that binds comes first. Outside metals each face has its own zero, its vacuum level, so a change of binding energy between faces includes that of their potentials, and spectra wouldn't show it as it stands. Members can differ in their site and coverage, and their own records have the known errors."], "members": [{"member": "Cl (monomer)", "note": "2p3/2 of surface Co bonded to 9 Co, and to Al of the species; its own record has a doubt; its sort is unchecked against measurements", "r²SCAN": -0.03, "RPBE": -0.07, "PBEsol": -0.1}, {"member": "Me (monomer)", "note": "2p3/2 of surface Co bonded to 9 Co, and to C of the species; its own record has a doubt; its sort is unchecked against measurements", "r²SCAN": -0.07, "RPBE": -0.15, "PBEsol": -0.16}], "agreement": {"margin": 0.1, "all methods": {"on_each_member's_sign": {"agree": 0, "disagree": 0, "too_close_to_tell": 2}, "on_each_pair's_order": {"agree": 0, "disagree": 0, "too_close_to_tell": 1}}, "RPBE against r²SCAN": {"on_each_member's_sign": {"agree": 0, "disagree": 0, "too_close_to_tell": 2}, "on_each_pair's_order": {"agree": 0, "disagree": 0, "too_close_to_tell": 1}, "mean_difference": -0.06, "mean_absolute_difference_as_percent_of_the_mean_size": null, "mean_absolute_difference_in_changes_between_members_as_percent_of_their_mean_size": null}, "PBEsol against r²SCAN": {"on_each_member's_sign": {"agree": 0, "disagree": 0, "too_close_to_tell": 2}, "on_each_pair's_order": {"agree": 0, "disagree": 0, "too_close_to_tell": 1}, "mean_difference": -0.08, "mean_absolute_difference_as_percent_of_the_mean_size": null, "mean_absolute_difference_in_changes_between_members_as_percent_of_their_mean_size": null}}}]}